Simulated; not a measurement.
{"formula": "CoGa5", "space_group": "I4/mcm", "property": "surface energy and work function", "of": {"face": "(1 0 1)", "termination": "half a plane of Ga, with Ga at 1.02 Å, Co at 1.28 Å, Ga at 1.54 Å, 3 Ga at 2.59 Å and Ga at 3.64 Å beneath it as cut"}, "method": {"name": "r²SCAN on a slab", "program": "dft"}, "notes": ["The cut leaves half of one plane on each side, and a face that ends in a whole plane can have very different values.", "The cut breaks 33.6 Ga–Ga (2.59 to 2.78 Å) and 14.0 Co–Ga (2.31 to 2.60 Å) bonds per nm², for the two new faces together.", "The slab is bare and stoichiometric. A learned potential (PET-OMat) chose its cut and starting positions, from which r²SCAN relaxed it.", "The remaining notes are on the crystal's structure and ground state.", "r²SCAN puts the magnetic metals Cr, Fe and Co too low in energy beside many of their compounds, so one that has been made can seem unstable, most of all where that element is among its competing phases."], "caution": "Some of these results are doubtful; see the notes after them.", "values": {"surface_energy_J_per_m2": null, "work_function_eV": null}, "structure": {"cell": {"a": 6.363, "c": 9.232}, "sites": [["Co", "4a", 0, 0, 0.25], ["Ga", "4c", 0, 0, 0], ["Ga", "16l", 0.1544, 0.6544, 0.145]], "relaxed_in": "r²SCAN", "starting_structure": "a guess, made by putting other elements into another crystal's structure, and relaxing or resizing it with learned potentials", "slab": {"atoms": 48, "thickness_A": 10.5, "surface_cell": {"a": 6.36, "b": 11.21, "gamma": 90.0}}}, "ground_state": {"method": "r²SCAN", "program": "dft", "energy_above_hull_meV_per_atom": 17, "magnetic_order": "none"}, "notes_on_the_results": {"notes": ["More than 3.5 Å below the face, neighbouring atoms move 1.3 Å against each other as the slab relaxes, so it may no longer be a piece of this crystal. So its figures are unreliable, and none is given as a value."], "on_the_method": {"known_error": "None applies, since it gives no value."}}, "run_times": {"this_property": ["The learned potential PET-OMat, first guess at the structure, which DFT may not use (12 atoms): 5 s on 4 vCPUs (AMD EPYC).", "The learned potential PET-OMat, screening and relaxations of candidate slabs, 3 runs (at most 112 atoms): from 58 s (1 face) to 5.6 min (12 faces) on 16 vCPUs (AMD EPYC), summing to 7.9 min.", "r²SCAN relaxation in a fixed cell, 5 runs (cell with vacuum): from 67 s (36 atoms, 36 k-points, 5 steps) to 5.4 min (48 atoms, 24 k-points, 9 steps) on 16 vCPUs (Intel Xeon), summing to 13 min.", "r²SCAN single point, 10 runs: from 47 s (12 atoms, 1,215 k-points) to 3.2 min (72 atoms, 45 k-points, cell with vacuum) on 16 vCPUs (Intel Xeon), summing to 17 min.", "Together these used 10 vCPU-hours.", "These runs were for 5 cuts of its faces together."]}}